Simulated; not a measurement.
{"formula": "YbFeGe", "space_group": "C2/m", "property": "Bader charges", "method": {"name": "r²SCAN, with Bader's analysis of the density", "program": "our DFT code", "known_error": "In our tests on over 100 crystals, our DFT code's and VASP's mean charges of an element differed by 0.01 e in the median, and by about 0.3 e at most, in perchlorates, where our DFT code's match a calculation with all the electrons."}, "notes": ["A Bader charge is not an oxidation state: in a salt it's usually smaller, and in an alloy it also counts how the atoms share the space.", "Our own script averages the atoms' charges, and gives any maximum of the density on a bond between two like atoms of a non-metal or metalloid to those atoms.", "Electrons between the atoms, as in an electride, count as an atom's unless the density has a maximum there.", "The values leave out spin–orbit coupling.", "The remaining notes are on the crystal's structure and ground state.", "A real form can lie above another if it is made at high pressure or temperature. DFT can also misrank two forms, as r²SCAN puts rutile above anatase, and hcp Co above bcc.", "r²SCAN binds trivalent Yb too weakly, by about 0.6 eV for each Yb atom beyond its usual error, and divalent YbCl₂ by 0.4, in our tests against measurement. It also puts Yb's filled 4f levels too high, which narrows the gap of a compound of divalent Yb or closes it. r²SCAN puts the magnetic metals Cr, Fe and Co too low in energy beside many of their compounds, so one that has been made can seem unstable, most of all where that element is among its competing phases.", "r²SCAN can give a metal moments that are too large, or that the real one lacks, and can choose the wrong order."], "caution": "The crystal's structure or ground state is in some doubt; see the notes after the results.", "structure": {"cell": {"a": 10.568, "b": 3.874, "c": 6.975, "beta": 125.05}, "sites": [["Yb", "4i", 0.0631, 0, 0.2921], ["Fe", "4i", 0.2852, 0, 0.9237], ["Ge", "4i", 0.351, 0, 0.3261]], "relaxed_in": "r²SCAN", "starting_structure": "a calculated one from the Materials Project"}, "values": {"mean_charges_e": {"Yb": 1.34, "Fe": -0.25, "Ge": -1.09}, "mean_basin_volumes_Å3": {"Yb": 17.2, "Fe": 18.3, "Ge": 23.0}}, "ground_state": {"method": "r²SCAN", "program": "our DFT code", "energy_above_hull_meV_per_atom": 233, "magnetic_order": "antiferromagnetic"}, "notes_on_the_results": {"notes": ["The remaining notes are on the crystal's structure and ground state.", "Started from a learned potential's guess instead, DFT relaxes the crystal into another form, with space group C2/m and 18.79 Å³ per atom, which is 15 meV per atom lower.", "Another structure of this formula, one built by analogy in space group P4/nmm, lies 149 meV per atom below the crystal.", "Spin–orbit coupling takes the ground state's density of states at the Fermi level from 1.09 to 2.08 per eV per atom. So large a change may come from a sharp peak, and is then unreliable."]}, "run_times": {"this_property": ["Our DFT code, r²SCAN single point with Bader charges (12 atoms, 450 k-points, spin-polarised): 61 s on 16 vCPUs (AMD EPYC)."]}}